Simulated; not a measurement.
{"formula": "PbCu3V2O8Cl2", "space_group": "Ibam", "property": "lattice thermal conductivity", "of": {"temperature_K": 600}, "method": {"name": "the phonons' Boltzmann equation with three-phonon, four-phonon and isotope scattering but none by spins, and wave-like tunnelling between branches, on forces from r²SCAN", "program": "The DFT code, phono3py 4.13 and FourPhonon 1.3, with our own scripts for the force constants", "known_error": "In our tests near 300 K, some in PBEsol, crystals that were too anharmonic for this method or had imaginary modes came out at 0.3 to 4 times the measured value."}, "notes": ["The forces are those of the antiferromagnetic state that was calculated, at 0 K. Heat that the spins carry is left out, and so is their scattering of phonons. That scattering would lower the lattice's part, above all where the spins are disordered. In our test at 300 K, MnF₂, MnO and MnTe, and NiO and Fe₂O₃ with a U, came out at 0.7 to 1.4 times their measured conductivities, but Cr₂O₃ at 3.4 times.", "An element's sites are numbered in the order in which the structure lists them.", "Wavevectors q are in the reciprocal axes of the conventional cell.", "The vibrations are calculated without spin–orbit coupling, which can shift them with such heavy atoms.", "The remaining notes are on the crystal's structure and ground state.", "r²SCAN can choose the wrong magnetic order, or give one to a crystal that really has none."], "caution": "Some of these results are doubtful; see the notes after them.", "values": {"conductivity_W_per_m_K": null}, "structure": {"cell": {"a": 8.927, "b": 11.133, "c": 9.29}, "sites": [["Pb", "4a", 0, 0, 0.25], ["Cu", "4d", 0.5, 0, 0], ["Cu", "8j", 0.2495, 0.3294, 0], ["V", "8g", 0, 0.2955, 0.25], ["O", "16k", 0.098, 0.3897, 0.1343], ["O", "16k", 0.1145, 0.2023, 0.3433], ["Cl", "8j", 0.1875, 0.0842, 0]], "relaxed_in": "r²SCAN", "starting_structure": "a measured one from the Crystallography Open Database"}, "ground_state": {"method": "r²SCAN", "program": "dft", "energy_above_hull_meV_per_atom": 0, "magnetic_order": "antiferromagnetic"}, "notes_on_the_results": {"notes": ["The conductivity isn't settled, since at 600 K the calculated widths of its phonons are on average 8.2% of their frequencies, and we trust this perturbation theory only up to 8%. Without four-phonon scattering, whose calculated rates are unsure once they are so high, the mean width would be 5.2%. The fitted force constants give no imaginary phonon.", "The solution itself came to 1.06 W/(m K), as a mean over directions. That and the figures below may be far off, and count as no values. In our tests, crystals that were too anharmonic mostly came out at 0.4 to 0.9 times their measured conductivities, but CuI at 4 times. The force constants were fitted to the forces in 22 randomly displaced supercells, with Born charges found by perturbation theory with PBEsol+U, on the crystal as relaxed in that, with a U of 7 eV on Cu and 2.4 eV on V.", "By direction, the solution came to 1.10 W/(m K) along a, 0.84 along b and 1.26 along c.", "The heat capacity is 2.67 MJ/(m³ K). In displacements as large as classical thermal motion's, the cubic forces are 22% of the harmonic ones. The strongest bonds set that figure, which says little of a loosely held atom. Over all the modes, most of which carry little heat, the phonons' widths are on average 8.2% of their frequencies, and would be 5.2% without four-phonon scattering. Four-phonon collisions make 24% of the scattering of those that carry the heat.", "Half of the heat is carried by phonons below 63 cm⁻¹, and nine tenths below 338, in a spectrum that reaches 916 and whose widest gap runs from 489 to 706. Half is carried by free paths of over 1.5 nm, in modes that hold 2.3% of the heat capacity. Half is carried by phonons that are faster than 1.7 km/s, and half by those that live longer than 1.0 ps. These medians follow whichever modes still carry the heat, so more scattering can raise them.", "By frequency, in steps of 50 cm⁻¹ from zero, the shares of the heat are 42, 15, 7, 11, 5, 7, 4, 2, 1 and 1%, with 5% above 500. By branch, counted from the lowest at each wavevector, the first 6 carry 17, 16, 4, 5, 5 and 3%, and the other 90 together 51%.", "These are the 8 modes with the largest shares of the heat on this mesh of 150 wavevectors, each with its number of equivalent wavevectors, its frequency, speed and lifetime, and their joint share: branch 1 at q = (1/5, 0, 0), ×2, 19 cm⁻¹, 2.5 km/s, 13 ps, 3.5%; branch 2 at q = (0, 1/3, 0), ×2, 24 cm⁻¹, 2.2 km/s, 12 ps, 3.3%; branch 1 at q = (1/5, 0, 1/5), ×4, 24 cm⁻¹, 1.9 km/s, 12 ps, 3.2%; branch 2 at q = (0, 0, 1/5), ×2, 23 cm⁻¹, 2.8 km/s, 10 ps, 3.0%; branch 1 at q = (0, 0, 1/5), ×2, 17 cm⁻¹, 2.3 km/s, 14 ps, 2.9%; branch 2 at q = (1/5, 0, 1/5), ×4, 25 cm⁻¹, 2.3 km/s, 6.6 ps, 2.6%; branch 5 at q = (0, 1/3, 0), ×2, 47 cm⁻¹, 4.1 km/s, 2.3 ps, 2.4%; branch 2 at q = (1/5, 0, 0), ×2, 23 cm⁻¹, 2.6 km/s, 6.8 ps, 1.9%. The modes nearest Γ also stand for the longer waves that the mesh misses, so their shares, and those of the lowest frequencies, depend on the mesh. The four-phonon rates are sampled at random, so the lifetime and share of a mode that is scattered mostly that way can be far off.", "It would be 18% higher without four-phonon scattering, the same with one isotope of each element, and the same by relaxation times. Tunnelling between modes gives 57% of it, or 0.60 W/(m K), which is left out of the shares of the heat above. Our own correction for the longest sound waves, which phono3py's mesh samples poorly, gives 5% of the conductivity. In grains of 100 nm, whose walls scatter every phonon, it is 1.03 W/(m K), or 97% as much. That includes 0.60 W/(m K) of tunnelling, which was calculated again with the walls' scattering added to the modes' widths. Of the heat in those grains, tunnelling aside, half is carried below 72 cm⁻¹ and nine tenths below 347, and the lowest three branches carry 33%. With tunnelling, the conductivity within such a grain is 1.06 W/(m K) along a, 0.81 along b and 1.21 along c. Tunnelling isn't calculated again for the mean values without four-phonon scattering and with one isotope of each element, but is held at 0.60 W/(m K).", "By the fitted force constants, the lowest optical mode at Γ is 37 cm⁻¹, with 36% of its kinetic energy on Pb, 36% on Cu (19% on Cu2 and 18% on Cu1) and 12% on O; and the lowest mode of the waves that double the cell, at q = (1/2, 1/2, 0), is 36 cm⁻¹, moving the atoms mostly along a, with 72% of its kinetic energy on Pb, 12% on Cl and 10% on Cu (10% on Cu2). Under 40 cm⁻¹ the fit can be off by tens of cm⁻¹, and can hide a weak instability. A mode can be low because its atoms are heavy, so these shares needn't show which atom is held most loosely.", "At 600 K its phonons are strongly damped. Heat then also shifts their frequencies, which is left out, and can change the value by a third or more.", "A separate calculation of its harmonic spectrum, by frozen waves, found no imaginary mode at its own wavevectors.", "The remaining notes are on the crystal's structure and ground state.", "Learned potentials relaxed some other structures of this formula and put them higher, and DFT didn't calculate them, so one may still be lower.", "Without a U, the gap in r²SCAN of a compound with moments on an open d shell can be several times too narrow."]}, "run_times": {"this_property": ["Drawing of randomly displaced supercells: 4 s on 4 vCPUs (Intel Xeon).", "r²SCAN single point, 24 runs (spin-polarised): from 1.7 min (256 atoms, 2 k-points) to 5.0 min (256 atoms, 4 k-points) on 16 vCPUs, summing to 76 min.", "r²SCAN single point, 2 runs (320 atoms, 2×2×2 k-mesh, spin-polarised): 7.7 to 9.2 min each on 32 vCPUs (Intel Xeon).", "PBEsol+U single point, 3 runs (64 atoms, spin-polarised): from 24 s (18 k-points) to 38 s (54 k-points) on 16 vCPUs (AMD EPYC), summing to 94 s.", "PBEsol+U search for the lowest filling of the orbitals (64 atoms, 4 k-points, spin-polarised, light settings): 3.7 min on 4 vCPUs (Intel Xeon).", "PBEsol+U relaxation (64 atoms, 18 k-points, spin-polarised, 7 steps): 44 s on 16 vCPUs (AMD EPYC).", "PBEsol+U single point with band energies, 2 runs (64 atoms, 54 k-points, spin-polarised): 35 s (bands at 8 k-points) and 1.9 min (bands at 48 k-points) on 16 vCPUs (AMD EPYC).", "PBEsol+U DFPT permittivity and Born charges with their ground state (64 atoms, 36 k-points, further k-points of its own for the field's response, spin-polarised): 5.7 min on 16 vCPUs (AMD EPYC).", "phono3py and FourPhonon, phonon Boltzmann transport with three-phonon scattering and randomly sampled four-phonon processes, after a fit of force constants to given forces (32 atoms, 150 three-phonon q-points): 6.2 min on 16 vCPUs (AMD EPYC).", "Together these used 34 vCPU-hours."]}}